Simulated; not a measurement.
{"formula": "YNiGe3", "space_group": "Cmmm", "property": "relaxed structure and ground state", "method": {"name": "optB86b-vdW", "program": "VASP 6.6.1", "in_general": "The crystal is relaxed with density functional theory in VASP, a plane-wave PAW code, using optB86b-vdW, a nonlocal van der Waals functional, with spin. DFT starts from a learned potential's guess (PET-MAD or PET-OMat) where that lies near the starting structure, and from the starting structure too where the guess goes far. A few collinear magnetic orders are tried wherever a moment survives, and the relaxation keeps the starting symmetry unless such an order lowers it. All this is at 0 K, for perfectly ordered crystals, without zero-point energy, spin–orbit coupling or a Hubbard U. VASP gives the energies, forces and stresses, and our own optimiser moves the atoms and the cell, with the stress corrected for the finite cutoff."}, "values": {"volume_Å3_per_atom": 17.89, "density_g_per_cm3": 6.78, "formation_energy_eV_per_atom": -0.62, "band_gap_eV": 0.0, "magnetic_order": "none"}, "structure": {"cell": {"a": 4.081, "b": 21.551, "c": 4.069}, "sites": [["Y", "4i", 0, 0.1693, 0], ["Ni", "4j", 0, 0.3893, 0.5], ["Ge", "4i", 0, 0.4427, 0], ["Ge", "4j", 0, 0.0576, 0.5], ["Ge", "4j", 0, 0.2832, 0.5]], "relaxed_in": "optB86b-vdW", "starting_structure": "a calculated one from the Materials Project", "before_relaxation": {"space_group": "Cmmm", "cell": {"a": 4.066, "b": 21.508, "c": 4.088}, "sites": [["Y", "4i", 0, 0.1687, 0], ["Ni", "4j", 0, 0.39, 0.5], ["Ge", "4i", 0, 0.4427, 0], ["Ge", "4j", 0, 0.0573, 0.5], ["Ge", "4j", 0, 0.2839, 0.5]]}}, "notes_on_the_results": {"notes": ["Relaxed YNiGe₃: space group Cmmm, 10 atoms in the primitive cell, 17.89 Å³ per atom, 6.78 g/cm³", "Neighbours: Y has 10 Ge at 3.06 to 3.19 Å and 4 Ni at 3.15 Å. Ni has 5 Ge (1 at 2.28 and 4 at 2.34 Å) and 4 Y at 3.15 Å. Ge1 has 2 Ni at 2.34 Å, 1 Ge at 2.47 Å and 2 Y at 3.16 Å [4 more Ge at 2.88 Å]. Ge2 has 2 Ni at 2.34 Å, 1 Ge at 2.48 Å and 2 Y at 3.15 Å [4 more Ge at 2.88 Å]. Ge3 has 1 Ni at 2.28 Å, 2 Ge at 2.49 Å and 6 Y (4 at 3.06 and 2 at 3.19 Å).", "Formation energy: −0.620 eV per atom, from hcp Y (space group P6_3/mmc), ferromagnetic fcc Ni (space group Fm-3m) and Ge (space group Fd-3m).", "Magnetism: no moments. No lower state came from starting with parallel or opposed spins.", "Band gap (optB86b-vdW): none, so it is a metal. Its electrons could fill whole bands, but these overlap the next by at least 1.96 eV. The density of states at the Fermi level, averaged over about 0.1 eV, is 0.27 per eV per atom."]}, "run_times": {"this_calculation": ["VASP, optB86b-vdW single point, 9 runs (10 atoms): from 75 s (30 k-points, spin-polarised, light settings) to 5.3 min (128 k-points, spin-polarised, light settings) on 16 vCPUs, summing to 33 min.", "VASP, optB86b-vdW single point, 4 runs (20 atoms, spin-polarised, light settings): from 7.8 min (98 k-points) to 12 min (80 k-points) on 32 vCPUs, summing to 41 min.", "The learned potential PET-OMat, finite-difference Hessian to precondition DFT's relaxation (10 atoms): 11 s on 4 vCPUs (AMD EPYC).", "VASP, optB86b-vdW relaxation (10 atoms, 100 k-points, 7 steps): 31 min on 16 vCPUs (AMD EPYC).", "VASP, optB86b-vdW single point with band energies (10 atoms, 240 k-points, bands at 125 k-points): 8.0 min on 16 vCPUs (Intel Xeon).", "Together these used 41 vCPU-hours."]}}